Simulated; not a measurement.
{"material": "amorphous SiO₂/largely crystalline HfO₂ with an oxide layer of 75% Lu and 25% V", "family": "dipole layers between amorphous silica and largely crystalline hafnia", "design": {"dopant": "Lu", "codopant": "V", "share": 25}, "added_cations_1e14_per_cm2": {"Lu": 5.44, "V": 1.81}, "method": "Learned potentials made this structure. NEP89 quenched the two films, and PET-MAD relaxed them, and then, with every mass set to 25 u, melted the middle of the stack at 5000 K, held it at 3200 K for 4.5 ps, cooled it to 1400 K in 9 ps and then to 100 K, and relaxed it. r²SCAN at 500 eV (PAW, Γ point, dipole correction) then relaxed it for up to 12 steps, towards 0.12 eV/Å. Atoms tagged 0 stayed where the potentials put them, and those tagged 2 moved as one body. The undoped stacks' and crystalline oxides' values were calculated beforehand in the DFT code, with the same PAW files. A threshold shift is the vacuum step of a blank, which is the same stack with a layer of HfO₂, less this stack's.", "check_against_measurements": "This method missed its check: for six elements, differences between mean shifts were 0.32 V off, where 0.25 was allowed and predicting no change gives 0.44. That supports a large change's direction, and not its size. The other quantities are unchecked. No measured shift was compared for Lu. No measured shift was compared for V.", "limits": "There is no silicon channel, gate metal or fixed charge, and the layer was put at the interface by hand. The potentials have no explicit long-range electrostatics. PET-MAD's energies favour large dipoles more than r²SCAN's do, so it probably exaggerates differences between layers. The slab's free faces can set its gap. The melt's height is fixed by an assumed volume for each oxide, which the added thickness mostly repeats.", "note": "This is one small glass. Its step scatters from glass to glass by 0.6 to 1.2 V, depending on the layer, so only the mean of many is a prediction. A state's shares are as the DFT code divides it among the atoms, and another division would give other shares.", "zero_of_the_shifts": "The blank only adds HfO₂ to HfO₂, which should shift nothing, yet its vacuum step lies 0.26 ± 0.05 V from that of the stack with no layer, for an unknown cause. So the zero of these shifts is unsure by about that much, and those from the blank were mostly more negative than the measured ones. This layer's mean shift is negative from the blank and positive from the stack with no layer, so the calculation doesn't show which way it moves a threshold.", "threshold_shift_of_all_cells_V": {"mean": -0.107, "standard_error": 0.081, "cells": 127, "mean_from_the_stack_with_no_layer": 0.166}, "r2SCAN": {"vacuum_step_hafnia_less_silica_eV": -1.292, "slab_gap_eV": 2.104, "highest_filled_state_shares": {"O": 0.89, "Si": 0.01, "Hf": 0.01, "Lu": 0.09, "V": 0.0}, "lowest_empty_state_shares": {"O": 0.25, "Si": 0.0, "Hf": 0.03, "Lu": 0.01, "V": 0.72}, "threshold_shift_V": -0.398, "largest_force_left_eV_per_angstrom": 0.086, "dopants": {"Lu": {"effective_coordination_number": 5.02, "oxygen_bond_angstrom": 2.199, "share_of_its_oxygens_on_Si": 0.42, "share_of_its_oxygens_on_Hf": 0.71}, "V": {"effective_coordination_number": 3.77, "oxygen_bond_angstrom": 1.741, "share_of_its_oxygens_on_Si": 0.22, "share_of_its_oxygens_on_Hf": 0.67}}, "Si_O_Si_bridges": 41, "oxygens_on_one_Si": 14, "O_O_bonds": 0}, "structure_from_the_learned_potentials": {"cell_angstrom": [10.5, 10.5, 29.0], "elements": "O O O O O O O O O Si O O Si Si O Si Si Si O O O O O O O Si O O O O O Si O O O O O O O O O O Si Si Si O Si O O O Si O O O Si Si O O Si Si Si O Si O Si Si O O Si O Si Si O Hf O O O O O O O Hf Hf O O O Hf Hf O Hf O O O Hf Hf O Hf O O O Hf O O O O O O Hf O O O O Hf O O Hf O Hf Hf O O O O Hf O Hf O O O O O Hf O Hf Hf O Hf Hf O Hf O Hf O O Lu O O Lu O O O O Lu V O O O Lu Lu Lu O O O O O V", "tags": "1001000100101011101011011101100011011110001100100000001011101111101100002221211212211121211222111111121212112122211111221221121112222212212221221111111111111111111111", "positions_angstrom": [[3.345, 10.271, 9.704], [7.977, 2.748, 6.808], [0.426, 9.484, 7.39], [6.01, 10.49, 14.21], [2.584, 2.646, 5.68], [4.185, 0.449, 6.142], [9.515, 9.741, 5.203], [1.61, 5.732, 9.841], [2.039, 4.202, 7.707], [7.746, 1.691, 8.003], [0.972, 8.242, 10.502], [6.371, 1.012, 7.547], [2.355, 1.012, 9.424], [0.568, 9.525, 5.764], [7.045, 3.954, 18.173], [5.284, 4.999, 9.611], [1.865, 6.976, 10.857], [9.56, 9.828, 8.178], [5.664, 0.73, 10.12], [1.297, 8.131, 5.266], [8.414, 6.225, 10.082], [0.944, 0.744, 10.176], [8.597, 4.931, 5.566], [9.287, 7.829, 11.932], [7.675, 2.099, 9.57], [0.455, 1.051, 11.715], [0.085, 3.268, 6.178], [5.638, 6.149, 10.68], [6.886, 7.487, 12.268], [8.351, 9.051, 7.422], [9.152, 0.88, 8.008], [5.559, 10.349, 6.799], [2.854, 4.094, 12.283], [8.186, 5.335, 12.533], [2.138, 6.81, 7.442], [2.796, 2.411, 10.113], [9.392, 9.369, 9.702], [6.974, 2.464, 12.003], [1.489, 6.628, 12.421], [9.245, 4.48, 8.15], [2.243, 1.184, 7.833], [7.773, 6.522, 7.517], [8.163, 6.668, 11.625], [4.875, 7.416, 11.389], [9.147, 3.828, 6.642], [1.614, 5.299, 5.384], [3.655, 3.022, 11.324], [8.038, 7.598, 5.181], [1.598, 0.23, 5.431], [6.657, 4.666, 8.777], [1.607, 3.85, 6.188], [4.051, 5.562, 8.7], [10.165, 6.702, 6.546], [6.602, 9.758, 5.66], [7.033, 1.278, 10.844], [1.216, 6.734, 6.107], [10.394, 10.072, 12.157], [4.537, 7.152, 12.978], [4.921, 9.882, 9.602], [2.69, 1.112, 6.263], [4.698, 7.658, 16.551], [3.38, 7.372, 10.724], [10.122, 8.914, 11.047], [5.371, 8.8, 10.705], [3.058, 0.9, 13.318], [8.066, 5.465, 8.698], [4.867, 3.737, 10.54], [7.708, 0.049, 11.62], [8.619, 6.443, 6.145], [5.19, 9.317, 8.031], [2.451, 5.576, 8.455], [8.099, 9.102, 5.811], [5.649, 3.897, 22.002], [4.179, 7.397, 23.389], [2.884, 2.15, 23.764], [4.26, 6.9, 17.912], [5.326, 9.147, 23.815], [1.682, 5.612, 20.089], [9.75, 9.996, 19.367], [8.179, 3.898, 21.812], [2.004, 2.114, 20.102], [6.766, 5.647, 22.293], [1.515, 2.15, 22.289], [9.499, 1.978, 19.873], [4.204, 5.687, 20.039], [8.377, 9.726, 15.444], [1.516, 9.149, 22.287], [7.799, 8.113, 16.453], [0.077, 2.147, 23.816], [0.52, 2.089, 18.452], [4.573, 3.636, 18.563], [2.885, 9.152, 23.762], [2.883, 5.653, 23.763], [4.179, 0.397, 23.392], [2.955, 4.0, 19.716], [6.952, 5.666, 20.203], [8.438, 3.813, 19.63], [9.341, 7.958, 17.845], [3.651, 1.438, 14.731], [4.146, 1.802, 12.328], [6.115, 6.157, 13.893], [2.929, 7.399, 21.805], [9.431, 5.721, 19.685], [5.324, 5.646, 23.815], [1.767, 9.099, 20.241], [8.134, 5.65, 23.768], [1.748, 3.797, 18.126], [8.674, 3.363, 12.809], [0.399, 3.9, 22.003], [4.239, 8.991, 19.654], [0.4, 7.399, 22.002], [0.078, 9.149, 23.815], [9.43, 7.398, 23.395], [5.945, 4.271, 13.89], [5.897, 8.795, 16.711], [0.566, 9.228, 17.451], [7.677, 7.17, 14.78], [8.206, 7.314, 19.619], [4.178, 3.896, 23.393], [8.179, 0.399, 21.81], [9.757, 3.7, 18.066], [8.136, 2.151, 23.77], [8.181, 7.398, 21.81], [5.642, 5.461, 18.656], [1.806, 0.235, 18.145], [6.767, 2.149, 22.295], [4.464, 0.827, 18.277], [10.218, 0.922, 17.039], [1.552, 7.532, 18.128], [2.929, 0.399, 21.806], [5.651, 0.399, 22.003], [9.432, 0.397, 23.393], [0.4, 0.399, 21.999], [1.514, 5.65, 22.289], [3.012, 7.458, 19.645], [5.326, 2.148, 23.819], [6.767, 9.148, 22.292], [3.095, 0.095, 19.68], [5.653, 7.398, 22.002], [9.429, 3.898, 23.396], [8.135, 9.151, 23.767], [5.959, 2.122, 18.318], [2.927, 3.899, 21.808], [0.076, 5.649, 23.817], [8.35, 1.188, 16.142], [9.842, 2.194, 11.75], [6.166, 1.773, 16.312], [2.287, 8.098, 14.279], [2.1, 5.653, 14.689], [0.155, 4.281, 13.369], [3.574, 8.616, 15.901], [6.91, 2.207, 20.17], [0.499, 5.585, 18.287], [8.398, 0.289, 19.792], [2.955, 9.809, 13.276], [7.404, 9.23, 20.138], [1.638, 1.49, 12.741], [5.843, 2.193, 13.982], [4.726, 0.087, 16.022], [7.542, 9.388, 13.331], [0.817, 8.775, 15.607], [7.642, 0.683, 18.248], [5.192, 6.439, 15.636], [7.04, 6.888, 18.033], [8.209, 2.427, 14.426], [1.643, 5.012, 13.249]]}, "structure_after_r2SCAN": {"cell_angstrom": [10.5, 10.5, 29.0], "elements": "O O O O O O O O O Si O O Si Si O Si Si Si O O O O O O O Si O O O O O Si O O O O O O O O O O Si Si Si O Si O O O Si O O O Si Si O O Si Si Si O Si O Si Si O O Si O Si Si O Hf O O O O O O O Hf Hf O O O Hf Hf O Hf O O O Hf Hf O Hf O O O Hf O O O O O O Hf O O O O Hf O O Hf O Hf Hf O O O O Hf O Hf O O O O O Hf O Hf Hf O Hf Hf O Hf O Hf O O Lu O O Lu O O O O Lu V O O O Lu Lu Lu O O O O O V", "tags": "1001000100101011101011011101100011011110001100100000001011101111101100002221211212211121211222111111121212112122211111221221121112222212212221221111111111111111111111", "positions_angstrom": [[3.34, 10.222, 9.695], [7.977, 2.748, 6.808], [0.426, 9.484, 7.39], [6.145, 10.336, 14.025], [2.584, 2.646, 5.68], [4.185, 0.449, 6.142], [9.515, 9.741, 5.203], [1.636, 5.772, 9.849], [2.039, 4.202, 7.707], [7.746, 1.691, 8.003], [1.175, 8.302, 10.643], [6.371, 1.012, 7.547], [2.371, 0.978, 9.42], [0.568, 9.525, 5.764], [7.571, 3.603, 17.923], [5.289, 5.001, 9.61], [1.959, 6.941, 10.926], [9.56, 9.828, 8.178], [5.64, 0.723, 10.096], [1.297, 8.131, 5.266], [8.516, 6.297, 9.992], [0.981, 0.724, 10.216], [8.597, 4.931, 5.566], [9.434, 7.832, 11.892], [7.658, 2.132, 9.546], [0.493, 1.086, 11.748], [0.085, 3.268, 6.178], [5.752, 6.128, 10.66], [7.013, 7.524, 12.156], [8.351, 9.051, 7.422], [9.152, 0.88, 8.008], [5.559, 10.349, 6.799], [2.813, 4.005, 12.266], [8.31, 5.375, 12.391], [2.138, 6.81, 7.442], [2.852, 2.367, 10.096], [9.532, 9.291, 9.676], [6.982, 2.37, 11.96], [1.538, 6.505, 12.461], [9.245, 4.48, 8.15], [2.243, 1.184, 7.833], [7.773, 6.522, 7.517], [8.304, 6.72, 11.521], [5.045, 7.383, 11.439], [9.147, 3.828, 6.642], [1.614, 5.299, 5.384], [3.682, 2.978, 11.318], [8.038, 7.598, 5.181], [1.598, 0.23, 5.431], [6.657, 4.666, 8.777], [1.607, 3.85, 6.188], [4.051, 5.562, 8.7], [10.165, 6.702, 6.546], [6.602, 9.758, 5.66], [7.039, 1.242, 10.775], [1.216, 6.734, 6.107], [10.369, 10.119, 12.175], [4.786, 7.02, 13.033], [4.92, 9.856, 9.598], [2.69, 1.112, 6.263], [5.101, 7.363, 16.372], [3.493, 7.25, 10.901], [10.268, 8.949, 11.045], [5.39, 8.771, 10.681], [3.169, 0.829, 13.311], [8.066, 5.465, 8.698], [4.871, 3.765, 10.573], [7.785, -0.008, 11.418], [8.619, 6.443, 6.145], [5.19, 9.317, 8.031], [2.451, 5.576, 8.455], [8.099, 9.102, 5.811], [6.214, 3.53, 21.746], [4.744, 7.03, 23.133], [3.448, 1.784, 23.508], [4.705, 6.553, 17.712], [5.891, 8.78, 23.559], [2.208, 5.235, 19.806], [10.312, 9.746, 19.114], [8.743, 3.532, 21.556], [2.535, 1.75, 19.854], [7.33, 5.28, 22.036], [2.08, 1.783, 22.033], [10.047, 1.667, 19.636], [4.742, 5.321, 19.809], [8.647, 9.613, 15.254], [2.081, 8.782, 22.031], [8.191, 7.972, 16.274], [0.642, 1.78, 23.56], [1.062, 1.708, 18.196], [5.095, 3.305, 18.316], [3.449, 8.785, 23.506], [3.447, 5.286, 23.507], [4.744, 0.03, 23.136], [3.481, 3.638, 19.461], [7.505, 5.296, 19.937], [8.985, 3.481, 19.355], [9.761, 7.753, 17.613], [3.83, 1.273, 14.734], [4.204, 1.789, 12.335], [6.531, 5.997, 13.745], [3.494, 7.032, 21.548], [9.967, 5.377, 19.309], [5.889, 5.28, 23.558], [2.259, 8.731, 19.974], [8.698, 5.283, 23.512], [2.293, 3.4, 17.851], [8.637, 3.339, 12.805], [0.964, 3.533, 21.746], [4.736, 8.623, 19.402], [0.965, 7.032, 21.746], [0.642, 8.782, 23.559], [9.995, 7.032, 23.138], [6.711, 4.063, 13.896], [6.258, 8.537, 16.526], [1.05, 8.887, 17.26], [8.031, 7.021, 14.616], [8.729, 6.961, 19.343], [4.743, 3.529, 23.136], [8.744, 0.032, 21.554], [10.265, 3.291, 17.751], [8.7, 1.784, 23.513], [8.745, 7.031, 21.554], [6.155, 5.13, 18.41], [2.364, -0.123, 17.868], [7.331, 1.782, 22.038], [4.965, 0.508, 18.124], [10.755, 0.569, 16.779], [2.019, 7.165, 17.873], [3.494, 0.032, 21.55], [6.216, 0.032, 21.746], [9.996, 0.03, 23.137], [0.965, 0.032, 21.742], [2.079, 5.283, 22.032], [3.502, 7.088, 19.394], [5.89, 1.781, 23.563], [7.332, 8.781, 22.036], [3.602, -0.276, 19.451], [6.218, 7.031, 21.745], [9.994, 3.531, 23.14], [8.7, 8.784, 23.511], [6.458, 1.79, 18.12], [3.491, 3.532, 21.552], [0.641, 5.282, 23.561], [8.86, 1.034, 16.004], [9.918, 2.26, 11.723], [6.543, 1.48, 16.134], [2.671, 7.916, 14.082], [2.207, 5.413, 14.73], [0.116, 4.228, 13.474], [3.942, 8.303, 15.753], [7.481, 1.84, 19.932], [1.058, 5.182, 17.928], [8.93, -0.022, 19.557], [3.144, 9.738, 13.166], [7.98, 8.892, 19.878], [1.702, 1.405, 12.804], [6.035, 2.005, 13.981], [4.987, -0.176, 15.918], [7.802, 9.41, 13.195], [1.163, 8.484, 15.402], [8.143, 0.356, 18.008], [5.611, 6.126, 15.487], [7.496, 6.611, 17.796], [8.472, 2.059, 14.231], [1.633, 4.881, 13.29]]}, "run_times": ["melt and quench of 2 cells with the learned potential PET-MAD, 64 runs (166 atoms): 2,154 to 5,784 s each on 4 vCPUs (AMD EPYC, Intel Xeon).", "r²SCAN relaxation, 128 runs (166 atoms): 105 to 1,331 s each on 16 vCPUs (AMD EPYC, Intel Xeon).", "HSE06 single point, 4 runs (166 atoms): 448 to 877 s each on 16 vCPUs (AMD EPYC, Intel Xeon)."]}